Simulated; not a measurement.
{"material": "amorphous SiO₂/largely crystalline HfO₂ with an oxide layer of 75% La and 25% Sn", "family": "dipole layers between amorphous silica and largely crystalline hafnia", "design": {"dopant": "Sn", "codopant": "La", "share": 75}, "added_cations_1e14_per_cm2": {"La": 5.44, "Sn": 1.81}, "method": "Learned potentials made this structure. NEP89 quenched the two films, and PET-MAD relaxed them, and then, with every mass set to 25 u, melted the middle of the stack at 5000 K, held it at 3200 K for 4.5 ps, cooled it to 1400 K in 9 ps and then to 100 K, and relaxed it. r²SCAN at 500 eV (PAW, Γ point, dipole correction) then relaxed it for up to 12 steps, towards 0.12 eV/Å. Atoms tagged 0 stayed where the potentials put them, and those tagged 2 moved as one body. The undoped stacks' and crystalline oxides' values were calculated beforehand in the DFT code, with the same PAW files. A threshold shift is the vacuum step of a blank, which is the same stack with a layer of HfO₂, less this stack's.", "check_against_measurements": "This method missed its check: for six elements, differences between mean shifts were 0.32 V off, where 0.25 was allowed and predicting no change gives 0.44. That supports a large change's direction, and not its size. The other quantities are unchecked. No measured shift was compared for Sn.", "limits": "There is no silicon channel, gate metal or fixed charge, and the layer was put at the interface by hand. The potentials have no explicit long-range electrostatics. PET-MAD's energies favour large dipoles more than r²SCAN's do, so it probably exaggerates differences between layers. The slab's free faces can set its gap. The melt's height is fixed by an assumed volume for each oxide, which the added thickness mostly repeats.", "note": "This is one small glass. Its step scatters from glass to glass by 0.6 to 1.2 V, depending on the layer, so only the mean of many is a prediction. A state's shares are as the DFT code divides it among the atoms, and another division would give other shares.", "zero_of_the_shifts": "The blank only adds HfO₂ to HfO₂, which should shift nothing, yet its vacuum step lies 0.26 ± 0.05 V from that of the stack with no layer, for an unknown cause. So the zero of these shifts is unsure by about that much, and those from the blank were mostly more negative than the measured ones.", "threshold_shift_of_all_cells_V": {"mean": -0.511, "standard_error": 0.065, "cells": 123, "mean_from_the_stack_with_no_layer": -0.237}, "r2SCAN": {"vacuum_step_hafnia_less_silica_eV": -0.889, "slab_gap_eV": 3.7, "highest_filled_state_shares": {"O": 0.91, "Si": 0.0, "Hf": 0.03, "Sn": 0.0, "La": 0.06}, "lowest_empty_state_shares": {"O": 0.59, "Si": 0.04, "Hf": 0.02, "Sn": 0.22, "La": 0.13}, "threshold_shift_V": -0.7, "largest_force_left_eV_per_angstrom": 0.215, "dopants": {"La": {"effective_coordination_number": 5.01, "oxygen_bond_angstrom": 2.382, "share_of_its_oxygens_on_Si": 0.38, "share_of_its_oxygens_on_Hf": 0.57}, "Sn": {"effective_coordination_number": 5.32, "oxygen_bond_angstrom": 2.029, "share_of_its_oxygens_on_Si": 0.18, "share_of_its_oxygens_on_Hf": 0.64}}, "Si_O_Si_bridges": 43, "oxygens_on_one_Si": 10, "O_O_bonds": 0}, "structure_from_the_learned_potentials": {"cell_angstrom": [10.5, 10.5, 30.0], "elements": "O Si O O Si O O O O O O O Si Si O O Si Si O O Si O O O O O O Si Si O Si Si O Si Si Si O Si O O O Si Si O O O O O Si Si O O Si Si O O O O O O Si O O O O Si O O O O Si O O O O Hf O O Hf O O O O O O O Hf O O O O O O Hf O O O O Hf O O O Hf Hf O O Hf Hf O O O O O O O O Hf O Hf O Hf Hf O Hf O Hf O Hf O Hf Hf O Hf O O Hf O Hf Hf O O Hf O Hf Sn O O O O O O O O Sn O O O La O La O La La La La", "tags": "111010100010011100000100100111111011000101011111000100100001010010110010122222112211112221212122112212111122211111121222122221212111212122211211111111111111111111111", "positions_angstrom": [[1.194, 3.707, 12.149], [1.846, 7.88, 12.2], [10.39, 1.652, 11.03], [10.174, 3.996, 5.491], [8.817, 1.255, 11.199], [6.128, 1.006, 5.969], [3.802, 1.986, 9.586], [4.032, 7.667, 8.592], [0.287, 7.834, 7.807], [8.171, 8.088, 8.157], [5.898, 1.358, 10.621], [9.475, 1.37, 5.882], [5.433, 10.312, 6.863], [3.101, 3.436, 9.528], [9.821, 8.572, 10.135], [8.254, 2.435, 12.145], [9.619, 8.668, 8.557], [2.504, 10.096, 7.125], [2.319, 4.42, 5.87], [2.261, 8.677, 6.323], [0.765, 8.012, 6.263], [6.972, 6.88, 10.268], [1.303, 0.606, 6.752], [10.314, 9.224, 5.652], [8.497, 7.608, 12.261], [5.412, 8.695, 6.546], [7.575, 3.194, 5.793], [2.435, 4.798, 12.149], [4.327, 0.968, 10.781], [3.316, 4.452, 10.822], [7.204, 6.635, 11.871], [1.001, 1.553, 16.69], [9.973, 4.192, 10.17], [4.936, 7.294, 7.288], [7.748, 3.687, 13.057], [0.51, 3.108, 10.774], [6.409, 2.52, 8.095], [6.594, 1.3, 9.157], [6.242, 6.45, 7.735], [1.551, 3.01, 9.556], [8.523, 5.543, 8.715], [9.457, 8.774, 11.687], [10.264, 0.127, 6.536], [8.134, 1.211, 9.725], [8.752, 3.957, 14.322], [5.876, 0.907, 17.279], [7.592, 5.06, 12.187], [3.655, 1.294, 12.171], [9.132, 2.937, 6.2], [0.816, 5.0, 6.123], [6.099, 10.469, 8.346], [2.408, 8.072, 10.689], [6.217, 2.586, 6.47], [9.75, 4.507, 8.589], [1.663, 6.239, 12.286], [9.269, 3.171, 7.804], [0.504, 5.069, 7.721], [4.152, 6.164, 6.412], [0.719, 6.55, 5.559], [4.298, 9.845, 10.462], [3.755, 4.588, 6.642], [3.317, 4.788, 13.51], [2.544, 9.824, 8.717], [3.454, 4.271, 8.206], [0.379, 8.603, 12.483], [7.463, 6.754, 8.728], [5.932, 7.057, 12.715], [1.263, 7.623, 20.511], [3.888, 0.28, 6.722], [4.923, 3.544, 6.144], [3.383, 8.794, 9.625], [9.679, 10.195, 7.999], [1.247, 0.736, 20.587], [2.67, 2.44, 22.489], [10.445, 2.432, 22.683], [4.074, 7.682, 22.979], [2.703, 0.683, 24.44], [7.954, 0.684, 24.44], [10.049, 4.364, 18.99], [3.693, 9.45, 18.841], [10.438, 5.928, 22.688], [7.948, 4.183, 24.454], [9.028, 4.254, 20.821], [8.793, 6.032, 18.895], [6.494, 4.061, 20.426], [1.365, 1.876, 18.286], [9.321, 4.179, 22.979], [2.698, 4.18, 24.449], [0.264, 0.677, 24.498], [6.176, 6.073, 18.904], [2.662, 5.926, 22.492], [7.66, 8.063, 15.882], [7.912, 5.926, 22.493], [7.541, 6.057, 20.47], [7.921, 2.442, 22.493], [10.445, 9.427, 22.68], [6.26, 9.296, 18.717], [3.757, 7.642, 20.756], [1.412, 2.431, 24.071], [7.951, 7.68, 24.444], [1.221, 3.936, 20.223], [5.51, 7.686, 24.509], [6.336, 9.519, 16.47], [10.275, 0.597, 19.136], [9.005, 2.436, 18.92], [8.938, 9.467, 18.771], [4.074, 4.183, 22.978], [6.663, 2.434, 24.076], [5.191, 9.431, 22.687], [5.047, 9.594, 14.978], [6.545, 0.86, 20.25], [0.878, 5.884, 18.759], [9.021, 7.725, 20.783], [3.735, 4.182, 20.828], [10.222, 7.508, 16.924], [0.26, 7.68, 24.504], [5.03, 4.271, 19.021], [5.514, 0.683, 24.501], [9.326, 7.678, 22.976], [5.507, 4.183, 24.508], [7.643, 9.401, 20.334], [4.08, 0.685, 22.975], [2.699, 7.679, 24.446], [6.658, 5.932, 24.079], [5.196, 2.435, 22.686], [7.755, 2.471, 20.484], [5.188, 5.934, 22.692], [2.335, 9.397, 20.371], [2.669, 9.43, 22.491], [2.329, 5.841, 20.3], [10.308, 7.686, 18.956], [4.048, 2.429, 18.918], [1.411, 9.427, 24.071], [0.936, 9.437, 18.811], [7.921, 9.43, 22.492], [2.512, 2.369, 20.318], [0.257, 4.178, 24.505], [9.331, 0.679, 22.974], [6.661, 9.431, 24.073], [3.789, 0.645, 20.833], [6.305, 3.767, 17.562], [1.407, 5.927, 24.075], [6.475, 7.765, 20.698], [4.973, 0.558, 19.014], [4.752, 3.798, 14.544], [5.522, 5.39, 15.327], [8.834, 10.268, 11.914], [3.919, 2.296, 15.313], [2.785, 8.444, 13.362], [7.842, 0.152, 15.67], [9.965, 0.965, 17.007], [1.605, 0.298, 15.873], [9.029, 0.654, 20.842], [4.897, 7.69, 19.0], [3.674, 5.855, 18.782], [6.376, 3.096, 13.703], [9.416, 4.328, 17.009], [7.28, 6.01, 16.815], [1.014, 2.901, 15.793], [0.153, 4.772, 15.254], [5.208, 7.703, 16.963], [7.796, 2.245, 16.525], [4.61, 7.373, 14.478], [3.304, 0.402, 14.254], [9.71, 9.314, 15.762]]}, "structure_after_r2SCAN": {"cell_angstrom": [10.5, 10.5, 30.0], "elements": "O Si O O Si O O O O O O O Si Si O O Si Si O O Si O O O O O O Si Si O Si Si O Si Si Si O Si O O O Si Si O O O O O Si Si O O Si Si O O O O O O Si O O O O Si O O O O Si O O O O Hf O O Hf O O O O O O O Hf O O O O O O Hf O O O O Hf O O O Hf Hf O O Hf Hf O O O O O O O O Hf O Hf O Hf Hf O Hf O Hf O Hf O Hf Hf O Hf O O Hf O Hf Hf O O Hf O Hf Sn O O O O O O O O Sn O O O La O La O La La La La", "tags": "111010100010011100000100100111111011000101011111000100100001010010110010122222112211112221212122112212111122211111121222122221212111212122211211111111111111111111111", "positions_angstrom": [[1.159, 3.495, 12.051], [1.801, 7.661, 12.129], [10.462, 1.455, 10.808], [10.174, 3.996, 5.491], [8.895, 1.131, 11.096], [6.128, 1.006, 5.969], [3.838, 1.915, 9.487], [4.032, 7.667, 8.592], [0.287, 7.834, 7.807], [8.171, 8.088, 8.157], [5.913, 1.325, 10.616], [9.475, 1.37, 5.882], [5.433, 10.312, 6.863], [3.114, 3.355, 9.462], [9.836, 8.482, 10.124], [8.483, 2.34, 12.07], [9.619, 8.668, 8.557], [2.504, 10.096, 7.125], [2.319, 4.42, 5.87], [2.261, 8.677, 6.323], [0.765, 8.012, 6.263], [6.919, 6.888, 10.238], [1.303, 0.606, 6.752], [10.314, 9.224, 5.652], [8.396, 7.564, 12.23], [5.412, 8.695, 6.546], [7.575, 3.194, 5.793], [2.385, 4.582, 12.066], [4.334, 0.987, 10.758], [3.337, 4.301, 10.793], [7.215, 6.48, 11.794], [1.322, 1.069, 16.196], [10.006, 4.099, 10.131], [4.936, 7.294, 7.288], [7.755, 3.616, 12.783], [0.514, 2.948, 10.64], [6.409, 2.52, 8.095], [6.594, 1.3, 9.157], [6.242, 6.45, 7.735], [1.574, 2.918, 9.441], [8.523, 5.543, 8.715], [9.418, 8.661, 11.66], [10.264, 0.127, 6.536], [8.137, 1.145, 9.67], [8.525, 3.851, 14.206], [6.27, 0.213, 16.741], [7.854, 4.973, 11.883], [3.716, 1.449, 12.145], [9.132, 2.937, 6.2], [0.816, 5.0, 6.123], [6.099, 10.469, 8.346], [2.365, 8.011, 10.651], [6.217, 2.586, 6.47], [9.75, 4.507, 8.589], [1.623, 6.025, 12.131], [9.269, 3.171, 7.804], [0.504, 5.069, 7.721], [4.152, 6.164, 6.412], [0.719, 6.55, 5.559], [4.217, 9.838, 10.55], [3.755, 4.588, 6.642], [3.164, 4.478, 13.488], [2.544, 9.824, 8.717], [3.454, 4.271, 8.206], [0.329, 8.374, 12.477], [7.463, 6.754, 8.728], [5.925, 6.565, 12.696], [1.525, 6.935, 19.873], [3.888, 0.28, 6.722], [4.923, 3.544, 6.144], [3.36, 8.78, 9.631], [9.679, 10.195, 7.999], [1.506, 0.041, 19.985], [2.886, 1.754, 21.887], [10.66, 1.746, 22.082], [4.29, 6.995, 22.377], [2.918, -0.003, 23.838], [8.17, -0.002, 23.839], [10.354, 3.623, 18.491], [3.993, 8.757, 18.246], [10.654, 5.242, 22.086], [8.164, 3.496, 23.853], [9.249, 3.579, 20.235], [9.113, 5.352, 18.303], [6.705, 3.425, 19.953], [1.584, 1.413, 17.811], [9.537, 3.492, 22.378], [2.914, 3.494, 23.848], [0.479, -0.009, 23.897], [6.456, 5.372, 18.318], [2.878, 5.24, 21.89], [8.151, 7.396, 15.595], [8.127, 5.24, 21.892], [7.828, 5.36, 19.862], [8.137, 1.756, 21.892], [10.661, 8.74, 22.078], [6.555, 8.637, 18.185], [4.008, 6.977, 20.183], [1.628, 1.745, 23.47], [8.167, 6.993, 23.843], [1.482, 3.286, 19.776], [5.726, 7.0, 23.907], [6.762, 8.849, 15.953], [10.537, -0.079, 18.569], [9.291, 1.721, 18.403], [9.243, 8.775, 18.135], [4.29, 3.496, 22.377], [6.879, 1.748, 23.474], [5.407, 8.745, 22.086], [5.386, 8.924, 14.536], [6.787, 0.183, 19.703], [1.186, 5.137, 18.169], [9.284, 7.051, 20.177], [3.995, 3.494, 20.222], [10.754, 6.683, 16.248], [0.476, 6.994, 23.902], [5.313, 3.587, 18.474], [5.73, -0.004, 23.9], [9.542, 6.991, 22.374], [5.723, 3.496, 23.906], [7.95, 8.717, 19.737], [4.296, -0.002, 22.374], [2.915, 6.993, 23.845], [6.874, 5.246, 23.478], [5.411, 1.749, 22.084], [7.945, 1.819, 19.881], [5.403, 5.248, 22.091], [2.603, 8.723, 19.749], [2.884, 8.744, 21.889], [2.601, 5.149, 19.717], [10.627, 6.954, 18.33], [4.323, 1.746, 18.331], [1.627, 8.741, 23.47], [1.22, 8.756, 18.172], [8.136, 8.744, 21.89], [2.762, 1.695, 19.712], [0.473, 3.492, 23.904], [9.547, -0.007, 22.372], [6.877, 8.745, 23.472], [4.029, -0.037, 20.224], [6.783, 2.958, 17.276], [1.623, 5.24, 23.474], [6.736, 7.072, 20.1], [5.256, -0.111, 18.428], [4.718, 3.279, 14.129], [5.424, 4.706, 15.227], [8.873, 10.178, 11.852], [4.324, 1.719, 15.1], [2.732, 8.102, 13.339], [8.224, -0.529, 15.066], [10.311, 0.388, 16.447], [2.037, -0.202, 15.504], [9.275, -0.067, 20.244], [5.224, 7.016, 18.496], [3.966, 5.203, 18.222], [6.243, 3.066, 12.94], [9.722, 3.577, 16.55], [7.556, 5.276, 16.198], [1.346, 2.388, 15.273], [0.428, 4.401, 14.964], [5.565, 7.081, 16.469], [8.152, 1.595, 15.997], [4.503, 6.765, 14.429], [3.709, -0.118, 13.942], [10.135, 8.693, 15.292]]}, "run_times": ["melt and quench of 2 cells with the learned potential PET-MAD, 64 runs (165 atoms): 2,073 to 5,273 s each on 4 vCPUs (AMD EPYC, Intel Xeon).", "r²SCAN relaxation, 128 runs (165 atoms): 131 to 2,076 s each on 16 vCPUs (AMD EPYC, Intel Xeon).", "HSE06 single point, 4 runs (165 atoms): 405 to 463 s each on 16 vCPUs (AMD EPYC)."]}